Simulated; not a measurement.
{"property": "adsorption energy", "adsorbate": "O3", "adsorbate_name": "ozone", "adsorbate_formula": "O3", "surface": "bare tetragonal SrTiO₃(001), TiO₂-ended", "series": ["Adsorption of oxidants on bare tetragonal SrTiO₃(001), TiO₂-ended, changing the oxidant", "Adsorption of O3 on bare TiO₂ and SrTiO₃, changing the form and face"], "definition": "The energy of the slab with one adsorbate, less those of the relaxed clean slab and the free adsorbate, so that a negative one means binding. It has no zero-point, thermal or spin–orbit term.", "method": "Plane-wave PAW DFT, with a dipole correction and Gaussian smearing of 0.01 eV, extrapolated to none. r²SCAN+rVV10 relaxed the slabs at a cutoff of 570 eV with a shifted 2×2 mesh. rev-vdW-DF2, RPBE-D3 and HSE06-D3 are self-consistent single points on those structures, at 510 eV. D3 is the dftd3 library's, with zero damping for RPBE and Becke–Johnson damping for HSE06. The free adsorbate is in a box, at Γ. The DFT code's cutoffs are the middle of a smooth edge, and its single points have its search for lower electronic states. Its runs with the adsorbate are spin-polarised, with a free moment. This state may have a partly filled band, so it and the clean slab also had single points with a shifted 4×4 mesh. Those move its energy in r²SCAN+rVV10 only by 0.02 eV (2% of the first value), and the first mesh's values are kept.", "slab": "The slab was cut from the bulk crystal, with 5 planes, of which the lowest 2 are held. Its back is bare and relaxed. Its cell has 24 Ti, 64 O and 16 Sr, and one adsorbate on one side, which is 0.83 per nm².", "search": "The learned potential PET-MAD with D3 proposed poses from 80 starts and 24 further moves. DFT took a few steps in 7 trials, and went on to relax 4. The search was for the whole molecule, and didn't look for its reactions, whose products may lie much lower. Starts were put in contact, so a barrier may lie between the gas and a structure here.", "known_errors": "Against 25 measured energies of small molecules on bare MgO, TiO₂ and ZnO, r²SCAN+rVV10 passed our check. It missed them by 0.12 eV on average (20% of their mean), always binding too strongly, and changes between like cases by 0.08 eV (23%). The other methods' errors in the energies were 9% in rev-vdW-DF2, 17% in RPBE-D3, 24% in HSE06-D3 and 19% in ωB97M-V. In 76 adsorptions of molecules on silicon and, less often, its oxide and nitride, mostly weak ones, the mean differences from our values corrected to CCSD(T) were 8% (0.05 eV) for r²SCAN+rVV10, 10% for rev-vdW-DF2, 12% for ωB97M-V, 15% for RPBE-D3 and 17% for HSE06-D3. In 70 random cases, two searches that were at least as thorough as this one differed by over 0.05 eV in five (by up to 1.2 eV, or about 50%), and in a sixth only one of them found a minimum with the molecule whole. So a lower structure is missed in a few per cent or more. In 25 cases, 1.3 to 2 times the area moved the energy by 0.02 eV on average (1%), and 0.19 at most. In 27 cases on nine crystalline faces, a slab half as thick again moved it by 0.01 eV on average (1%) and 0.08 at most, but on rutile TiO₂(110) the thickness moved it by up to 0.3 eV (12%).", "notes": ["This slab is the plain cut of the crystal's low-temperature form, and leaves out any reconstruction of the real face."], "doubts": ["Some of these results are doubtful; see the notes after them."], "adsorption_energy_eV": {"r²SCAN+rVV10": -1.2, "rev-vdW-DF2": -1.06, "RPBE-D3": -0.74, "HSE06-D3": -0.42}, "agreement": "The 4 functionals agree on the sign. They span 0.78 eV, or 65% of r²SCAN+rVV10's value.", "log10_of_the_desorption_rate_per_s": {"about": "Only an estimate, which takes the binding energy for the barrier. Its prefactor of 1e16 per second is assumed, and could be off by two or three powers of ten. Each 0.1 eV of error in the energy is about another, and r²SCAN+rVV10 mostly binds too strongly, so the true rate is probably higher, and may lie outside the range. A reaction may come first.", "150 °C": {"r²SCAN+rVV10": 2, "range_over_the_functionals": [2, 11]}, "300 °C": {"r²SCAN+rVV10": 5, "range_over_the_functionals": [5, 12]}}, "in_r²SCAN+rVV10": {"geometry": {"about": "A bond here is a distance within 0.4 Å of the sum of two covalent radii, or 0.3 Å with H.", "binding": "2 of its O are each bonded to 1 Ti of the surface.", "bonds_to_the_surface": {"adsorbate O (which had bonds to 1 O) to surface Ti (which had bonds to 5 O)": {"ang": [2.07, 2.08], "bond_index_ICOBI": [0.44, 0.42]}}, "height_of_its_lowest_O_over_the_outermost_O_and_Ti_ang": 1.99, "its_most_changed_bonds_free_and_adsorbed_ang": {"O–O": [[1.257, 1.346], [1.257, 1.338]]}, "largest_move_in_the_slab_but_for_H_ang": {"O": 0.36}, "shortest_distance_to_its_periodic_images_ang": 9.5}, "parts_of_the_energy_eV": {"straining_the_slab": 1.03, "straining_the_adsorbate": 0.34, "joining_the_two_in_those_shapes": -2.57}, "rVV10's_term_within_the_whole_eV": -0.2, "bader_charges_e": {"net_on_the_adsorbate's_atoms": -0.69, "at_its_closest_bonds_before_and_after": {"adsorbate O (which had bonds to 1 O)": [-0.12, -0.42], "surface Ti (which had bonds to 5 O)": [2.29, 2.33]}}, "dipole_of_the_free_adsorbate_debye": 0.65, "shift_of_the_vacuum_level_on_adsorption_eV": 0.51, "moments_muB": {"free_adsorbate": 0.0, "clean_slab": 0.0, "slab_with_the_adsorbate": 0.25, "of_which_on_the_adsorbate_by_hirshfeld": 0.92, "largest_on_an_atom_of_the_slab": {"O": -0.09}}, "vibrations": {"about": "Harmonic and unscaled. The slab is fixed but for atoms bonded to the adsorbate (unless 6.5 or more times as heavy as their partner), so some modes are partly the slab's. The zero-point change is with all of it fixed. The adsorbed list has only modes with over 12% of their kinetic energy on the adsorbate. Modes against the surface are rough, and those under 100 cm⁻¹ aren't listed.", "free_per_cm": [1244, 1152, 749], "adsorbed_per_cm": [1068, 767, 601, 407, 380, 332, 268, 256, 151, 137, 117], "change_of_zero_point_energy_on_adsorption_eV": 0.03}, "other_relaxed_structures": [{"binding": "1 of its O is bonded to 1 Ti of the surface; 1 of its O is bonded to 1 O and 1 Ti of the surface.", "closest_bonds": ["adsorbate O (which had bonds to 1 O) to surface Ti (which had bonds to 5 O), 1.95 Å", "adsorbate O (which had bonds to 1 O) to surface Ti (which had bonds to 5 O), 2.23 Å"], "energy_from_the_same_zero_eV": -1.09}, {"binding": "1 of its O is bonded to 1 Ti of the surface.", "closest_bonds": ["adsorbate O (which had bonds to 1 O) to surface Ti (which had bonds to 5 O), 2.03 Å"], "energy_from_the_same_zero_eV": -0.92}], "structure": {"about": "In Å, from the slab's nearest atom, with z along the outward normal.", "cell_ang": [[11.005, 0.0, 0.0], [0.0, 11.005, 0.0], [0.0, 0.0, 25.0]], "adsorbate": ["O -0.41 -0.58 1.94", "O -0.78 -1.84 2.24", "O -2.04 -2.15 1.90"], "nearest_atoms_of_the_slab": ["Ti 0.00 0.00 0.00", "Ti -2.68 -2.68 -0.01", "O -1.20 -1.31 -0.41", "O -3.97 -1.32 -0.10", "O -1.15 -4.08 -0.11", "O 1.55 -1.36 -0.10", "O -1.20 1.42 -0.08", "O -3.92 -4.06 0.02", "O 1.57 1.42 -0.01", "O 1.59 -4.10 -0.04"]}}, "orbital_levels_from_the_vacuum_eV": {"about": "A thin slab's edges differ from a thick crystal's, and may be those of either face. An empty level within 1.2 eV of the vacuum is left out.", "r²SCAN+rVV10": {"clean_slab_over_the_whole_zone": {"highest_filled": -5.5, "lowest_empty": -3.78}, "free_adsorbate": {"highest_filled": -8.2, "lowest_empty": -6.0}, "clean_slab_on_the_mesh": {"highest_filled": -5.65, "lowest_empty": -3.76}, "with_the_adsorbate_on_the_mesh": {"highest_filled": -6.16, "lowest_empty": -6.14, "shares_of_those_on_the_adsorbate": [0.0, 0.0]}}, "HSE06": {"clean_slab_over_the_whole_zone": {"highest_filled": -6.16, "lowest_empty": -3.3}, "free_adsorbate": {"highest_filled": -9.38, "lowest_empty": -5.45}, "clean_slab_on_the_mesh": {"highest_filled": -6.31, "lowest_empty": -3.28}, "with_the_adsorbate_on_the_mesh": {"highest_filled": -6.58, "lowest_empty": -6.43, "shares_of_those_on_the_adsorbate": [0.0, 0.0]}}}, "notes_on_the_results": {"doubts": ["In HSE06, the DFT code gave the warning gap_may_close for the slab with the adsorbate.", "With the adsorbate the slab has little or no gap in r²SCAN+rVV10, so the energy may depend more than usual on the cell, the mesh and the functional."]}, "runs_below": "They are those on the slab with its adsorbate, and any that ran out of memory. The references' had like inputs, and are left out with their warnings. The first steps were stopped after six on purpose, which the DFT code can call a failure.", "run_times": ["search for poses with the learned potential PET-MAD-S 1.6.0 and D3 (107 atoms): 780 s on 16 vCPUs (AMD EPYC).", "r²SCAN+rVV10 first steps from several poses in the DFT code, 2 runs (107 atoms): 409 to 610 s each on 8 vCPUs (AMD EPYC).", "r²SCAN+rVV10 relaxation, 7 runs (107 atoms): 125 to 1,959 s each on 8 vCPUs (AMD EPYC, Intel Xeon).", "r²SCAN+rVV10 forces at displaced structures, for vibrations, in the DFT code, 2 runs (107 atoms): 3,145 to 3,411 s each on 8 vCPUs (AMD EPYC, Intel Xeon).", "r²SCAN+rVV10 single point, 7 runs (107 atoms): 504 to 2,499 s each on 16 vCPUs (AMD EPYC, Intel Xeon).", "rev-vdW-DF2 and RPBE single points (107 atoms): 1,844 s on 16 vCPUs (Intel Xeon).", "run in the DFT code that needed more memory: 4,154 s on 16 vCPUs (Intel Xeon).", "HSE06 single point (107 atoms): 3,728 s on 32 vCPUs (Intel Xeon).", "run in the DFT code that needed more memory, 2 runs: 724 to 804 s each on 8 vCPUs (AMD EPYC, Intel Xeon).", "r²SCAN+rVV10 single point (107 atoms): 1,671 s on 32 vCPUs (Intel Xeon)."]}